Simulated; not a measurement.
{"formula": "TaRuRhIr", "space_group": "Pmmm", "property": "orbital make-up of the electronic states", "method": {"name": "r²SCAN, with Löwdin's projections of the states", "program": "our DFT code", "known_error": "In our tests on 61 crystals, our DFT code and VASP agreed within 0.05 eV on a centre and 1 point on a share nine times in ten, but another choice of orbitals often changes a share by 10 to 60% of itself, and typically moves a centre by 0.1 eV, or by 0.3 for an early metal's d and 0.7 for a metal's p."}, "notes": ["Our DFT code projects the states on free atoms' orbitals, made orthogonal by Löwdin's method, and our own script averages over energy, so counts and shares are approximate.", "A shell's centre is the mean energy of the middle 80% of its filled states, over all its element's atoms, and its marks are the means around their 10% and 90% points. Its count includes its share of the bonds, so a formally empty shell has one too.", "Energies are from the Fermi level, and states are counted down to −12 eV, or −17 for Ta 5d. A shell may have gaps between its marks, so its centre is a mean and needn't be a level. Weight in a distant band can pull a mark far out, and the centre too.", "Densities of states are of both spins, and are converged to about 5%, except beside narrow peaks and in dips. Those at the Fermi level are averaged over about 0.1 eV, so beside a steep edge they take in its tail.", "The rest of the states lies in shells that aren't named, such as most elements' outer s, or in no orbital, as between the atoms. Most metals' empty p shells aren't projected on, so their neighbours' counts and shares take in part of that weight.", "These states are calculated without spin–orbit coupling, which would split Ir 5d and Ta 5d."], "values": {"filled_shells": {"Ta 5d": {"electrons_per_atom": 3.8, "centre_eV": -3.22, "lower_mark_eV": -5.7, "upper_mark_eV": -0.8}, "Ru 4d": {"electrons_per_atom": 7.2, "centre_eV": -2.63, "lower_mark_eV": -5.3, "upper_mark_eV": -0.5}, "Rh 4d": {"electrons_per_atom": 8.2, "centre_eV": -3.08, "lower_mark_eV": -5.4, "upper_mark_eV": -0.9}, "Ir 5d": {"electrons_per_atom": 7.8, "centre_eV": -3.34, "lower_mark_eV": -5.5, "upper_mark_eV": -0.9}}, "states_at_the_fermi_level_per_eV_per_atom": 0.7, "mean_states_per_eV_per_atom_in_ranges_from_the_fermi_level": {"−1.5 to 0 eV": 1.1, "−0.3 to 0 eV": 0.83, "0 to 0.3 eV": 0.53, "0 to 1.5 eV": 0.47}, "shares_at_the_fermi_level_percent": {"Ru 4d": 40, "Ir 5d": 19, "Rh 4d": 19, "Ta 5d": 10, "the rest": 12}, "states_at_the_fermi_level_per_eV_per_atom_of_its_element": {"Ta 5d": 0.27, "Ru 4d": 1.12, "Rh 4d": 0.53, "Ir 5d": 0.54}}, "structure": {"cell": {"a": 3.872, "b": 3.865, "c": 3.892}, "sites": [["Ta", "1a", 0, 0, 0], ["Ru", "1f", 0.5, 0.5, 0], ["Rh", "1g", 0, 0.5, 0.5], ["Ir", "1d", 0.5, 0, 0.5]], "relaxed_in": "r²SCAN", "starting_structure": "a calculated one from the Alexandria database"}, "ground_state": {"method": "r²SCAN", "program": "our DFT code", "energy_above_hull_meV_per_atom": 5, "magnetic_order": "none"}, "notes_on_the_results": {"notes": ["Within 1.5 eV of the Fermi level the density of states, per eV and atom and averaged over about 0.1 eV, is highest (1.30) at −1.15 eV. Within 1.5 eV of the Fermi level it is lowest (0.30) at the upper end of that range."]}, "run_times": {"this_property": ["Our DFT code, r²SCAN single point with density of states (4 atoms, 9×9×9 k-mesh, 17×17×17 k-mesh for the density of states): 32 s on 4 vCPUs (AMD EPYC)."]}}